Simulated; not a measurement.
{"formula": "Ga27As25N2", "space_group": "R3m", "property": "Bader charges", "method": {"name": "r²SCAN, with Bader's analysis of the density", "program": "our DFT code", "known_error": "In our tests on over 100 crystals, our DFT code's and VASP's mean charges of an element differed by 0.01 e in the median, and by about 0.3 e at most, in perchlorates, where our DFT code's match a calculation with all the electrons."}, "notes": ["Sites are numbered by element in the order of the structure's list, and are given only where an element's atoms differ by 0.05 e or more.", "A Bader charge is not an oxidation state: in a salt it's usually smaller, and in an alloy it also counts how the atoms share the space.", "Our own script averages the atoms' charges, and gives any maximum of the density on a bond between two like atoms of a non-metal or metalloid to those atoms.", "Electrons between the atoms, as in an electride, count as an atom's unless the density has a maximum there."], "caution": "The crystal's structure or ground state is in some doubt; see the notes after the results.", "structure": {"cell": {"a": 11.838, "c": 28.997}, "sites": [["Ga", "3a", 0, 0, 0], ["Ga", "3a", 0, 0, 0.3213], ["Ga", "3a", 0, 0, 0.6545], ["Ga", "9b", 0.0952, 0.9048, 0.2267], ["Ga", "9b", 0.0951, 0.9049, 0.5591], ["Ga", "9b", 0.1112, 0.8888, 0.8888], ["Ga", "9b", 0.2229, 0.7771, 0.111], ["Ga", "9b", 0.2231, 0.7769, 0.4439], ["Ga", "9b", 0.2235, 0.7765, 0.7775], ["Ga", "18c", 0.001, 0.3337, 0.9995], ["As", "3a", 0, 0, 0.9166], ["As", "9b", 0.1096, 0.8904, 0.1412], ["As", "9b", 0.11, 0.89, 0.474], ["As", "9b", 0.1118, 0.8882, 0.8052], ["As", "9b", 0.2221, 0.7779, 0.6942], ["As", "9b", 0.2242, 0.7758, 0.3587], ["As", "9b", 0.2245, 0.7755, 0.0258], ["As", "18c", 0.0006, 0.3396, 0.9162], ["N", "3a", 0, 0, 0.2502], ["N", "3a", 0, 0, 0.5829]], "relaxed_in": "r²SCAN", "starting_structure": "a calculated one from the Open Quantum Materials Database"}, "values": {"mean_charges_e": {"Ga": 0.82, "As": -0.77, "N": -1.49}, "charges_of_unlike_sites_e": {"Ga1": 0.77, "Ga2": 0.98, "Ga3": 0.97, "Ga4": 0.97, "Ga5": 0.97, "Ga6": 0.76, "Ga7": 0.76, "Ga8": 0.77, "Ga9": 0.76, "Ga10": 0.75}, "mean_basin_volumes_Å3": {"Ga": 16.1, "As": 28.3, "N": 16.5}}, "ground_state": {"method": "r²SCAN", "program": "our DFT code", "energy_above_hull_meV_per_atom": 63, "magnetic_order": "none"}, "notes_on_the_results": {"notes": ["The remaining notes are on the crystal's structure and ground state.", "The ground state's bands, in r²SCAN, touch or overlap only slightly, and that functional can close a real gap."]}, "run_times": {"this_property": ["Our DFT code, r²SCAN single point with Bader charges (54 atoms, 6×6×6 k-mesh): 8.5 min on 16 vCPUs (Intel Xeon)."]}}